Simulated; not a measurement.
{"formula": "ZrS2Br2", "space_group": "P-1", "property": "orbital make-up of the electronic states", "method": {"name": "r²SCAN+rVV10, with Löwdin's projections of the states", "program": "our DFT code", "known_error": "In our tests on 61 crystals, our DFT code and VASP agreed within 0.05 eV on a centre and 1 point on a share nine times in ten, but another choice of orbitals often changes a share by 10 to 60% of itself, and typically moves a centre by 0.1 eV, or by 0.3 for an early metal's d and 0.7 for a metal's p."}, "notes": ["Our DFT code projects the states on free atoms' orbitals, made orthogonal by Löwdin's method, and our own script averages over energy, so counts and shares are approximate.", "A shell's centre is the mean energy of the middle 80% of its filled states, over all its element's atoms, and its marks are the means around their 10% and 90% points. Its count includes its share of the bonds, so a formally empty shell has one too.", "Energies are from the valence-band top, and states are counted down to −17 eV. A shell may have gaps between its marks, so its centre is a mean and needn't be a level. Weight in a distant band can pull a mark far out, and the centre too.", "The shares of the highest filled and the lowest empty state are means over any states that are degenerate with them. Those within 0.3 eV can differ, since a flatter band nearby can outweigh that state.", "The rest of the states lies in shells that aren't named, such as most elements' outer s, or in no orbital, as between the atoms. Most metals' empty p shells aren't projected on, so their neighbours' counts and shares take in part of that weight.", "These states are calculated without spin–orbit coupling, which would split Br 4p.", "The remaining notes are on the crystal's structure and ground state.", "The gap in r²SCAN+rVV10 is typically 20 to 30% too narrow, by our tests."], "values": {"filled_shells": {"Zr 4d": {"electrons_per_atom": 2.7, "centre_eV": null, "lower_mark_eV": null, "upper_mark_eV": -0.7}, "S 3p": {"electrons_per_atom": 4.2, "centre_eV": -3.17, "lower_mark_eV": null, "upper_mark_eV": -0.6}, "Br 4p": {"electrons_per_atom": 5.3, "centre_eV": -2.57, "lower_mark_eV": -4.2, "upper_mark_eV": -1.3}}, "shares_within_0.3_eV_of_the_valence_band_top_percent": {"S 3p": 71, "Zr 4d": 16, "Br 4p": 12, "the rest": 2}, "shares_within_0.3_eV_of_the_conduction_band_bottom_percent": {"Zr 4d": 75, "S 3p": 11, "Br 4p": 9, "the rest": 5}, "shares_of_the_highest_filled_state_percent": {"S 3p": 70, "Br 4p": 17, "Zr 4d": 13, "the rest": 1}, "shares_of_the_lowest_empty_state_percent": {"Zr 4d": 78, "S 3p": 11, "Br 4p": 6, "the rest": 4}}, "structure": {"cell": {"a": 6.745, "b": 6.908, "c": 7.214, "alpha": 66.9, "beta": 68, "gamma": 60.88}, "sites": [["Zr", "2i", 0.139, 0.2185, 0.0018], ["S", "2i", 0.0591, 0.585, 0.692], ["S", "2i", 0.2375, 0.4656, 0.1198], ["Br", "2i", 0.182, 0.9836, 0.7539], ["Br", "2i", 0.4084, 0.8406, 0.2458]], "relaxed_in": "r²SCAN+rVV10", "starting_structure": "a calculated one from the Open Quantum Materials Database"}, "ground_state": {"method": "r²SCAN+rVV10", "program": "our DFT code", "energy_above_hull_meV_per_atom": 0, "magnetic_order": "none"}, "notes_on_the_results": {"notes": ["Part of Zr 4d lies far down, among the s bands, which pull its lower mark down to −10.8 eV, and can pull its centre too, which comes out at −3.28 eV, so neither is given as a value.", "Part of S 3p lies far down, among the s bands, which pull its lower mark down to −6.2 eV, so that isn't given as a value."]}, "run_times": {"this_property": ["Our DFT code, r²SCAN+rVV10 single point with density of states (10 atoms, 100 k-points, 900-point k-mesh for the density of states): 32 s on 16 vCPUs (Intel Xeon)."]}}